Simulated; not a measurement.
{"property": "migration barrier, by several methods", "host": "In2O3", "host_structure": "bixbyite", "defect": "interstitial V", "charge": 5, "unpaired_electrons": 0, "definition": "The highest point of the lowest path that was found on which the guest can travel without end in at least one direction, counted from the defect's lowest form (a form is a relaxed local minimum), at a fixed charge and spin. As for diffusion in equilibrium, the path needn't pass through that form, though a guest that starts there has to get out of it first. The guest may take a host atom's site while that atom stays beside it (within 3.3 Å for the lowest form, unless the path has a lower one, and about 4.7 Å on the way, or 0.3 Å more in the larger cell). It leaves out the energy to form the defect, and any trapping at others. That path is r²SCAN's, for travel in all three dimensions. A rough first look in r²SCAN tried the charges +5, +4, +3 and +2. This one was taken as the lowest of those over part of the gap. It needn't be the stable one at a given Fermi level.", "in_every_method": "The structures are r²SCAN's, in fixed supercells on the host's r²SCAN lattice, and the other methods' values are at those. A method shares the doubts of those that it builds on. There is no zero-point, thermal or spin–orbit term, and the two functionals have no added dispersion term. The values are for supercells with no spin polarisation, and a state with opposite moments on two parts of the defect can be lower. A charged cell has a uniform background, and no correction, which would nearly cancel in a barrier.", "check_against_measurements": "The only measured barriers of interstitials in oxides were of H, Li and He in TiO₂, SnO₂ and In₂O₃. The methods agreed far better with each other than with those. The search can miss a lower form or path, which no later method would mend, and a measured barrier can include trapping or be along a harder direction.", "methods": [{"method": "r²SCAN", "program": "dft", "how": "Plane-wave PAW DFT, on the host's r²SCAN lattice, with the supercell fixed and all atoms free. Forms were relaxed from many starts and joined by climbing-image elastic bands, in r²SCAN at 420 eV, in 80 sites with one mean-value k-point. The search then went on from its low forms and hops in 320 sites with one mean-value k-point. In all it took 185 relaxations and 116 bands in r²SCAN. r²SCAN's barrier is from single points on the deciding structures, at 520 eV with 2×2×2 k-points. Those runs were made earlier, and aren't among the times below.", "known_error": "It missed 5 measured barriers in oxides by 0.42 eV on average (at worst 1.16 too low).", "barrier_eV": 1.62}, {"method": "HSE06", "program": "dft", "how": "r²SCAN's value, plus the change from r²SCAN to HSE06 in self-consistent single points, in 80 sites at 520 eV with one mean-value k-point.", "known_error": "It missed 5 measured barriers in oxides by 0.44 eV on average (at worst 1.17 too low).", "barrier_eV": 1.62}, {"method": "RPA+ on r²SCAN's orbitals", "program": "dft", "how": "r²SCAN's value, plus the change from r²SCAN to exact exchange with random-phase correlation and a local short-range correction, evaluated once on r²SCAN's orbitals. That is for the whole cell of 80 sites at 500 eV, without the cores' correlation, at the one k-point (½, ½, 0).", "known_error": "It missed 5 measured barriers in oxides by 0.47 eV on average (at worst 1.16 too low). Another k-point moved its change by up to 0.24 eV in a test with a small gap, and by 0.03 or less in four others.", "barrier_eV": 1.59, "each_run_with_its_scf": ["21.1 minutes on 32 vCPUs, with 20 GiB", "21.4 minutes on 32 vCPUs, with 21 GiB"]}, {"method": "RPA+ on HSE06's orbitals", "program": "dft", "how": "HSE06's value, plus the change from HSE06 to exact exchange with random-phase correlation and a local short-range correction, evaluated once on HSE06's orbitals. That is for the whole cell of 80 sites at 500 eV, without the cores' correlation, at the one k-point (½, ½, 0).", "known_error": "It missed 5 measured barriers in oxides by 0.47 eV on average (at worst 1.16 too low). Other k-points moved its change by up to 0.05 eV in five hops in Si and Ge.", "barrier_eV": 1.6, "each_run_with_its_scf": ["28.9 minutes on 32 vCPUs, with 29 GiB", "28.9 minutes on 32 vCPUs, with 29 GiB"]}, {"method": "CCSD(T) embedded in RPA+", "program": "dft", "how": "The value in RPA+ on HSE06's orbitals, plus the change when coupled cluster with singles, doubles and perturbative triples replaces it for a region around the defect, in the same cell and at the same k-point. It keeps about 8 to 11 virtual natural orbitals for each occupied one, with an MP2 correction for more. The rest of the crystal stays in RPA+.", "known_error": "It missed 5 measured barriers in oxides by 0.46 eV on average (at worst 1.13 too low). A larger region or more virtual orbitals moved it by up to 0.03 eV in five simple closed-shell hops.", "why_null": "It wasn't run, since a region of whole shells, with all the nearest neighbours of the atoms that change, would have over about 48 occupied orbitals, the limit that was set for these machines' memory.", "barrier_eV": null}], "structures": {"about": "r²SCAN's places in the smaller cell, in Å, of the atoms near the change, at the minimum and then at the saddle, where like atoms are paired by nearness. The saddle needn't lie beside the minimum, so the arrows needn't show a single hop, and an atom's periodic image may be nearer to the guest than the place that is shown.", "unit_cell_ang": [[10.157, 0.0, 0.0], [0.0, 10.157, 0.0], [0.0, 0.0, 10.157]], "supercell_ang": [[0.0, 10.157, 0.0], [10.157, 0.0, 0.0], [0.0, 0.0, -10.157]], "atoms": ["V 0.00 0.00 0.00 → -0.69 0.14 0.03", "O -2.56 1.83 -1.47 → -2.00 1.21 -0.78", "In 2.29 1.32 -1.37 → 1.88 0.77 -0.79", "O 1.39 -0.65 0.68 → 1.42 -0.68 0.66", "O -1.53 -0.57 0.70 → -1.77 -0.75 0.97", "O -0.27 1.51 1.03 → -0.16 1.42 1.06", "O -0.17 -1.09 -1.47 → -0.21 -0.92 -1.33", "O 0.18 1.37 -1.39 → 0.30 1.75 -1.75", "O 2.77 -0.66 -1.86 → 2.84 -0.62 -1.90", "O 2.73 1.89 0.61 → 2.76 1.96 0.62", "In -3.98 0.45 -0.59 → -4.01 0.33 -0.59", "In -1.04 3.02 -0.45 → -0.93 3.14 -0.50", "In -3.86 2.68 -3.05 → -4.02 2.77 -3.21", "In -1.43 0.35 -2.72 → -1.37 0.36 -2.78", "O 2.08 1.64 -3.61 → 2.23 1.77 -4.03", "O 4.64 1.42 -1.77 → 4.96 1.46 -1.88", "O 2.53 3.86 -1.42 → 2.59 4.06 -1.43", "O -2.94 -0.96 -1.79 → -2.89 -1.03 -1.81", "O -2.45 1.40 -4.22 → -2.49 1.48 -4.06", "In -1.68 -2.36 -0.57 → -1.68 -2.47 -0.64", "In 3.93 0.30 -3.50 → 3.86 0.42 -3.46", "In 4.27 3.14 -0.35 → 4.22 3.07 -0.46", "In -1.24 0.46 2.66 → -1.25 0.47 2.84", "In 1.21 3.49 -3.16 → 1.25 3.36 -3.04", "O -2.51 4.16 0.50 → -2.51 4.09 0.44", "O -4.66 1.82 0.94 → -4.66 1.75 0.90", "O -4.81 4.18 -1.89 → -4.81 4.19 -1.92"]}, "run_times": ["r²SCAN single point, in the DFT code, 2 runs (81 atoms): 9 to 10 s each on 16 vCPUs (AMD EPYC).", "HSE06 single point, in the DFT code, 2 runs (81 atoms): 47 s each on 16 vCPUs (AMD EPYC).", "RPA+ single point on r²SCAN's orbitals, in the DFT code, 2 runs (81 atoms): 1,265 to 1,283 s each on 32 vCPUs (AMD EPYC).", "RPA+ single point on HSE06's orbitals, in the DFT code, 2 runs (81 atoms): 1,736 to 1,737 s each on 32 vCPUs (AMD EPYC)."]}